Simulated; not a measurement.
{"formula": "Cr2PdAu6", "space_group": "C2/m", "property": "magnetic ground state among collinear orders", "method": {"name": "r²SCAN", "program": "dft", "known_error": "On metals of V to Ni other than oxides and halides in our tests, it told rightly whether a magnet has a net moment or is an antiferromagnet in 82 of 96, made strong magnets' net moments 14% too large on average, and gave moments to 13 of 22 that have no magnetic order. Its competing phases and elements may have used any of our builds. Put on one zero, their energies agreed within 0.13 meV per atom in nine of ten, but about one magnetic run in fifty ended in another state."}, "notes": ["The moments are spins alone, and a site's is that within a sphere whose radius is about 0.4 of its atom's shortest bond.", "A label such as Au3 counts that element's sites, in the structure's order.", "The values with spin–orbit coupling rest on a further run, with no atom moved and the spins started along c. All the others leave it out.", "Plain r²SCAN's moments in the antiferromagnetic metals that we tested were about right where the measured ones are large, but 1 to 2 μB too high where those are about 2 μB or less. Plain r²SCAN also gives moments, small or large, to many metals that have no magnetic order."], "caution": "Some of these results are doubtful; see the notes after them.", "structure": {"cell": {"a": 12.277, "b": 4.004, "c": 6.47, "beta": 109.22}, "sites": [["Cr", "4i", 0.4442, 0, 0.6664], ["Pd", "2a", 0, 0, 0], ["Au", "4i", 0.1058, 0, 0.6671], ["Au", "4i", 0.2196, 0, 0.3358], ["Au", "4i", 0.3382, 0, 0.9987]], "relaxed_in": "r²SCAN", "starting_structure": "a calculated one from the Alexandria database"}, "values": {"magnetic_order": "antiferromagnetic", "kind_of_order_is_decided_in_this_method": true, "net_moment_μB_per_formula_unit": 0.0, "site_moments_μB": {"Cr": [3.72, -3.72], "Pd": [0.12, -0.12], "Au3": [0.05, -0.05]}, "with_spin_orbit": {"sizes_of_spin_moments_μB": {"Cr": 3.7}}, "without_it_on_the_same_k_points": {"sizes_of_spin_moments_μB": {"Cr": 3.72}}, "list_of_orders": [{"order": "the ground state's order (spins opposed in all of the Cr–Cr pairs at 3.02 Å, none at 3.99 Å and all at 5.00 Å)", "energy_meV_per_magnetic_atom": -124}, {"order": "spins opposed in all of the Cr–Cr pairs at 3.02 Å, none at 3.99 Å and half at 5.00 Å", "energy_meV_per_magnetic_atom": -71}, {"order": "spins opposed in all of the Cr–Cr pairs at 3.02 Å, all at 3.99 Å and 1/4 at 5.00 Å", "energy_meV_per_magnetic_atom": -61}, {"order": "spins opposed in all of the Cr–Cr pairs at 3.02 Å, 1/3 at 3.99 Å and all at 5.00 Å", "energy_meV_per_magnetic_atom": -61}, {"order": "parallel spins", "energy_meV_per_magnetic_atom": 0}]}, "ground_state": {"method": "r²SCAN", "program": "dft", "energy_above_hull_meV_per_atom": 0}, "notes_on_the_results": {"notes": ["By their coarse meshes of k-points, the list's energies can be several meV off.", "Spins are opposed in all of the Cr–Cr pairs at 2.91 Å and in none at 4.00 Å. The spins form (001) layers 2.0 to 4.1 Å apart, two up and two down.", "This is the lowest state found from 12 collinear starts. The list's distances and energies, per Cr, are from rougher runs with fewer k-points, on the structure relaxed from parallel spins. With the two compared states relaxed and with the full k-points, this state lies 138 meV per Cr below parallel spins. The list leaves out further states, from −45 up."]}}